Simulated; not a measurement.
{"step": "SiHCl3* → SiHCl2* + Cl*", "face": "ZrSi₂(021)", "about": "Part of a network of reactions for the thermal atomic layer deposition of ZrSi2 on itself. The slab was cut from the crystal at rev-vdW-DF2's lattice (a = 3.698, b = 14.789, c = 3.674 Å), and is 8.9 Å thick, with its lowest 56% of atoms held and Si outermost. In rev-vdW-DF2 it had the lowest surface energy, by only 2.8%, of 36 endings of 9 low-index faces that aren't polar, each in its smallest cell, at chemical potentials midway between those of the film's equilibria with its two neighbouring solids. In rev-vdW-DF2's tests of this slab with Cl, CO and an adatom, a finer k-mesh than the energies' moved an energy of adsorption by up to 0.02 eV (1.3%), a wider cell (where the site was the same) by 0.03 eV (2.3%), and more held layers by 0.10 eV (7.1%), where the percentages are of those energies' mean size. By rev-vdW-DF2's static energies this ending would take up more Si even at the film's Si-poor limit, so a lone fragment here binds to a face that would probably be partly covered.", "method": "Plane-wave PAW DFT in our DFT code. rev-vdW-DF2 made the structures and vibrations, from starts that learned potentials proposed, and r²SCAN+rVV10, optB88-vdW and RPBE are single points on those structures. optB88-vdW is close kin to rev-vdW-DF2, so their agreement shows little, and RPBE has no dispersion, so it binds large fragments too weakly. A star marks what is adsorbed. Each fragment is alone in its cell on a clean face, where a film that grows is crowded and rough. Energies are electronic, with no zero-point energy unless they say so. The slab is Zr18Si36, with its lowest 30 atoms held, in a cell of 0.92 nm² by 27.5 Å, with a dipole correction. Its k-mesh is 2×2 shifted for structures and 3×3 for energies, which are extrapolated from a Gaussian smearing of 0.2 eV. Each energy had a search for lower electronic states. rev-vdW-DF2's also tested for a magnet, and the other methods have spin only where it found one. Wavenumbers are with the slab held still, so by the reduced mass the stretch of a bond to one of its atoms is too low, by up to about half where that atom is much the lighter. Reactants and products are each at their lowest found, and apart, from runs that aren't among those timed here. For a metal complex that any cycle doses, a whole silane, H2, O2, O3 and N2O, that is only among the forms in which it lands from the gas. Free molecules and solids were relaxed in rev-vdW-DF2 too, in cells and meshes of their own, and each method has one cutoff for them and the slab. Atoms count as bonded within 1.22 times the sum of their covalent radii plus 0.1 Å, and hollows of different stacking aren't told apart.", "search": "The learned potential PET-MAD began 18 scans and 40 guesses with the bonds half made, and refined the lowest, which it also tried at 24 other places. Another learned potential climbed from 32 copies of the lowest tops. DFT tried 3 of the lowest paths, and a lower one may exist. Moves between sites and conformers are taken to be faster than the step. One calculator jumped between all these structures, which is the likely cause of any warning on its trajectory's energy.", "known_errors": ["Against 15 barriers of small molecules on Ru, Rh, Ir and NiAl, derived from measurements (three are those of functionals that match molecular beams, one of them RPBE), the mean absolute error was 0.41 eV (46% of the mean size) in rev-vdW-DF2, 0.50 (55%) in r²SCAN+rVV10, 0.35 (39%) in optB88-vdW and 0.16 (18%) in RPBE. On average rev-vdW-DF2 put the 7 from the gas 0.56 eV (77%) too low, the 5 splittings on the surface 0.29 eV (31%) too low and the 3 recombinations 0.28 eV (22%) too high. In rev-vdW-DF2, 29 differences between them of over 0.2 eV (0.87 on average) were 58% off, and 86% had the right sign. So rev-vdW-DF2 missed our pass mark (0.2 eV and 25%, with differences under 50% off and 85% right in sign). RPBE met it. Trends between faces are barely tested. No measured case had a halogen, a precursor or a large ligand, or was on Mo or a silicide.", "A random 162 steps were searched again on PET-MAD alone, about three times as hard and from another seed. In rev-vdW-DF2 its top was over 0.1 eV lower (about 14% of a typical barrier) in 24, and that much higher in 11. Only 10 of the lower ones were converged saddles that lead to the products, and those were at most 0.5 eV lower.", "As a test of the program alone, VASP made r²SCAN+rVV10 single points on the same structures for 1099 steps of smaller fragments without spin. Its barriers differed from our DFT code's by a mean 0.004 eV (0.6% of their mean size), and by at most 0.03."], "outcome": "The top is a saddle that was converged on DFT's forces, with a negative curvature along its mode. DFT relaxations from its two sides gave the structures before and after it. Those could stop at 0.05 eV/Å, so either may be a shelf and no true minimum. The saddle's mode hardly changes the reacting Si–Cl distance, so it's mainly another motion, such as a turn, a slide or an approach to the slab.", "top_above_the_reactants_eV": {"r²SCAN+rVV10": 0.34, "optB88-vdW": 0.35, "RPBE": 0.54}, "top_above_the_free_molecule_eV": {"r²SCAN+rVV10": -0.05, "optB88-vdW": -0.12, "RPBE": 0.84, "signs": "differ, but only by RPBE's"}, "reaction_energy_eV": {"rev-vdW-DF2": -1.59, "r²SCAN+rVV10": -1.7, "optB88-vdW": -1.49, "RPBE": -1.22, "range": "0.48 eV, 32% of their mean size (0.21 eV without RPBE)", "signs": "agree"}, "rates": {"about": "By transition-state theory, at kT/h over the highest in free energy of the top and the two sides, with no tunnelling, diffusion or count of equivalent paths. Where two fragments meet, a constant is per site, and is to be multiplied by both coverages. The adsorbate's atoms vibrate harmonically on a rigid slab, with imaginary modes and those under 50 cm⁻¹ raised to that, which understates the entropy of what is loosely bound.", "°C": [200, 300, 400], "forward": {"rev-vdW-DF2_zero_point_change_to_the_top_eV": -0.02, "rev-vdW-DF2_prefactor_over_the_top_at_300_°C_per_s": "8.5e+11", "log10_rate_constant_per_s": {"rev-vdW-DF2": [9.0, 9.5, 9.9], "r²SCAN+rVV10": [8.5, 9.1, 9.6], "optB88-vdW": [8.4, 9.1, 9.5], "RPBE": [6.4, 7.4, 8.1], "range": [2.6, 2.1, 1.8], "range_without_RPBE": [0.6, 0.4, 0.4]}}, "backward": {"rev-vdW-DF2_zero_point_change_to_the_top_eV": -0.02, "rev-vdW-DF2_prefactor_over_the_top_at_300_°C_per_s": "5.6e+12", "log10_rate_constant_per_s": {"rev-vdW-DF2": [-7.2, -3.7, -1.2], "r²SCAN+rVV10": [-8.8, -5.0, -2.4], "optB88-vdW": [-6.7, -3.3, -0.9], "RPBE": [-5.8, -2.5, -0.2], "range": [3.0, 2.5, 2.2], "range_without_RPBE": [2.1, 1.7, 1.5]}}, "from_the_gas": {"about": "Of an ideal gas that is trapped at every collision, and then either leaves or takes this step, on 15 sites a nm².", "collisions_per_site_and_s_at_10_Pa": [6900.0, 6300.0, 5800.0], "log10_chance_per_collision": {"rev-vdW-DF2": [-3.3, -3.3, -3.3], "r²SCAN+rVV10": [-3.7, -3.7, -3.6], "optB88-vdW": [-3.0, -3.1, -3.1], "RPBE": [-13.2, -11.5, -10.2], "range": [10.2, 8.4, 7.1], "range_without_RPBE": [0.7, 0.6, 0.5]}}}, "in_rev-vdW-DF2": {"apart": {"SiHCl3*": "H to 1 Zr", "Cl*": "Cl to 1 Si and 1 Zr", "SiHCl2*": "Si to 1 Si and 1 Zr; H to 1 Zr"}, "along_the_path": {"before": {"eV_against_the_top_on_the_structures_mesh": -0.25, "parting_Si2–Cl5_Å": 2.04, "bonded": "no bond to the slab"}, "top": {"eV_against_the_top_on_the_structures_mesh": 0.0, "parting_Si2–Cl5_Å": 2.09, "bonded": "Si to 1 Zr; H to 1 Zr"}, "after": {"eV_against_the_top_on_the_structures_mesh": -0.94, "parting_Si2–Cl5_Å": 3.56, "bonded": "Si to 1 Si and 1 Zr; H to 1 Zr; Cl to 1 Si and 1 Zr"}}, "at_the_top": {"bonds_to_the_slab_Å": {"Si2–Zr(s)": [3.26], "H3–Zr(s)": [2.05]}, "own_bonds_Å": {"Cl1–Si2": 2.06, "Si2–H3": 1.55, "Si2–Cl4": 2.06, "Si2–Cl5": 2.09}, "bader_charge_e": -0.23, "bader_charges_e": {"Cl1": -0.73, "Si2": 2.61, "H3": -0.66, "Cl4": -0.72, "Cl5": -0.73}, "work_function_eV": {"clean": 4.95, "with_it": 5.14}, "d_band_centre_of_the_bonded_atoms_when_clean_eV": 1.29, "largest_move_of_a_slab_atom_Å": 0.14, "wavenumbers_cm-1": "84i 24 31 42 83 109 155 168 205 387 446 504 535 965 1837", "structure_Å": "Cl1 0.00 0.00 2.92; Si2 1.04 -1.52 1.99; H3 1.64 -0.65 0.86; Cl4 2.72 -1.89 3.12; Cl5 -0.19 -3.19 2.27; Zr(s) 1.73 -1.00 -1.15"}}, "notes": ["SiHCl3* is taken as it lands from the gas, with no full bond from its Si to the slab. A form with one may be much lower, and may be the one in which it lands on another face.", "In RPBE the reactant lies above the free molecule at this structure, so that method's rates here mean little."], "run_times": ["a search for a fragment's poses with the learned potential PET-MAD (59 atoms): 210 s on 16 vCPUs (AMD EPYC).", "a search for a step's saddles with the learned potential PET-MAD (59 atoms): 1,022 s on 16 vCPUs (AMD EPYC).", "rev-vdW-DF2 search for a saddle and its ends in our DFT code, with the learned potential PET-MAD choosing the steps, 2 runs (59 atoms): 369 to 1,351 s each on 16 vCPUs (AMD EPYC).", "rev-vdW-DF2 relaxation of a slab in our DFT code (54 atoms): 18 s on 16 vCPUs (AMD EPYC).", "rev-vdW-DF2 single point on a slab in our DFT code, with a search for lower electronic states, 3 runs (54 to 59 atoms): 10 to 330 s each on 16 vCPUs (AMD EPYC, Intel Xeon).", "r²SCAN+rVV10 single point on a slab in our DFT code, with a search for lower electronic states, 2 runs (54 to 59 atoms): 98 to 227 s each on 16 vCPUs (AMD EPYC, Intel Xeon).", "optB88-vdW single point on a slab in our DFT code, with a search for lower electronic states, 2 runs (54 to 59 atoms): 75 to 90 s each on 16 vCPUs (Intel Xeon).", "RPBE single point on a slab in our DFT code, with a search for lower electronic states, 2 runs (54 to 59 atoms): 17 to 42 s each on 16 vCPUs (AMD EPYC, Intel Xeon).", "searches for saddles and their ends with a learned potential, and not DFT (59 atoms): 18 s on one shared H100.", "rev-vdW-DF2 force constants of an adsorbate by finite differences in our DFT code (59 atoms): 210 s on 16 vCPUs (AMD EPYC)."]}